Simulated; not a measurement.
{"formula": "Ca8In2Bi", "space_group": "Immm", "property": "electric field gradients and quadrupole couplings", "method": {"name": "r²SCAN", "program": "dft", "known_error": "These runs use the DFT code's usual PAW data, as the ground state did."}, "notes": ["Spin–orbit coupling is left out, which can move the gradients at and beside In and Bi. In our tests it moved some heavy elements' by next to nothing, and Bi's in Bi₂Se₃ by over half.", "The gradients are those of the magnetic state, whose order, uneven filling of the orbitals or slight distortion can give a site a gradient or an asymmetry that the structure's symmetry forbids. Where it makes a site's atoms differ, the largest is given. An NQR line leaves out the hyperfine field of that order, which would split it."], "caution": "Some of these results are doubtful; see the notes after them.", "structure": {"cell": {"a": 5.54, "b": 7.733, "c": 16.995}, "sites": [["Ca", "4g", 0, 0.2699, 0], ["Ca", "4i", 0, 0, 0.1855], ["Ca", "8l", 0, 0.23, 0.3548], ["In", "4j", 0.5, 0, 0.3147], ["Bi", "2b", 0, 0.5, 0.5]], "relaxed_in": "r²SCAN", "starting_structure": "a calculated one from the Alexandria database"}, "values": {"sites": {"Ca1": {"Vzz_1e21_V_per_m2": -1.92, "asymmetry": 0.45, "isotope": "43Ca", "quadrupole_coupling_size_MHz": 1.89, "highest_NQR_line_MHz": 0.397}, "Ca2": {"Vzz_1e21_V_per_m2": -0.24, "asymmetry": 0.2, "isotope": "43Ca", "quadrupole_coupling_size_MHz": 0.233, "highest_NQR_line_MHz": 0.05}, "Ca3": {"Vzz_1e21_V_per_m2": 1.02, "asymmetry": 0.3, "isotope": "43Ca", "quadrupole_coupling_size_MHz": 1.0, "highest_NQR_line_MHz": 0.213}, "In": {"Vzz_1e21_V_per_m2": -7.26, "asymmetry": 0.16, "isotope": "115In", "quadrupole_coupling_size_MHz": 136, "highest_NQR_line_MHz": 22.5}, "Bi": {"Vzz_1e21_V_per_m2": -27.3, "asymmetry": 0.96, "Vzz_axis": "along b", "isotope": "209Bi", "quadrupole_coupling_size_MHz": 278, "highest_NQR_line_MHz": 42.7}}}, "ground_state": {"method": "r²SCAN", "program": "dft", "energy_above_hull_meV_per_atom": 111, "magnetic_order": "ferromagnetic", "kind_of_order_is_decided_in_this_method": false}, "notes_on_the_results": {"notes": ["The gradients are for atoms at rest. Vzz is the tensor's principal value of largest size. A coupling is the size of eQVzz/h, for the isotope's tabulated quadrupole moment Q (Stone, IAEA, INDC(NDS)-0833, 2021, and for Bi arXiv:2503.19488). A site's number counts its element's sites in the structure's order.", "At Ca1, Ca2, Ca3 and In, a coarser mesh of k-points may change the gradient by up to a quarter, or by 0.04 × 10²¹ V/m² where it is small.", "Where the asymmetry is near 1, Vzz's sign and axis say little.", "The remaining notes are on the crystal's structure and ground state.", "The magnetic order is undecided, since a rougher run with opposed spins, which are slight within the atomic spheres, ended near or below parallel spins and wasn't followed up. DFT often gives a metal weak moments that the real one lacks, so this one's may not be real."]}, "run_times": {"this_property": ["r²SCAN single point with electric field gradients (11 atoms, 540 k-points, spin-polarised): 80 s on 16 vCPUs (Intel Xeon).", "r²SCAN single point with electric field gradients on a coarser k-mesh as a check (11 atoms, 243 k-points, spin-polarised): 2.0 min on 4 vCPUs (Intel Xeon).", "Together these used 29 vCPU-minutes."]}}